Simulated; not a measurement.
{"material": "amorphous SiO₂/largely crystalline HfO₂ with an oxide layer of 75% Nb and 25% Y", "family": "dipole layers between amorphous silica and largely crystalline hafnia", "design": {"dopant": "Y", "codopant": "Nb", "share": 75}, "added_cations_1e14_per_cm2": {"Nb": 5.44, "Y": 1.81}, "method": "Learned potentials made this structure. NEP89 quenched the two films, and PET-MAD relaxed them, and then, with every mass set to 25 u, melted the middle of the stack at 5000 K, held it at 3200 K for 4.5 ps, cooled it to 1400 K in 9 ps and then to 100 K, and relaxed it. r²SCAN at 500 eV (PAW, Γ point, dipole correction) then relaxed it for up to 12 steps, towards 0.12 eV/Å. Atoms tagged 0 stayed where the potentials put them, and those tagged 2 moved as one body. The undoped stacks' and crystalline oxides' values were calculated beforehand in the DFT code, with the same PAW files. A threshold shift is the vacuum step of a blank, which is the same stack with a layer of HfO₂, less this stack's.", "check_against_measurements": "This method missed its check: for six elements, differences between mean shifts were 0.32 V off, where 0.25 was allowed and predicting no change gives 0.44. That supports a large change's direction, and not its size. The other quantities are unchecked. No measured shift was compared for Nb. Measured with Y alone, in other stacks: −0.14 V for 0.1 nm of its oxide, and −0.22 V for 0.7 nm (Zheng et al., IEEE Transactions on Electron Devices, 2022).", "limits": "There is no silicon channel, gate metal or fixed charge, and the layer was put at the interface by hand. The potentials have no explicit long-range electrostatics. PET-MAD's energies favour large dipoles more than r²SCAN's do, so it probably exaggerates differences between layers. The slab's free faces can set its gap. The melt's height is fixed by an assumed volume for each oxide, which the added thickness mostly repeats.", "note": "This is one small glass. Its step scatters from glass to glass by 0.6 to 1.2 V, depending on the layer, so only the mean of many is a prediction. A state's shares are as the DFT code divides it among the atoms, and another division would give other shares.", "zero_of_the_shifts": "The blank only adds HfO₂ to HfO₂, which should shift nothing, yet its vacuum step lies 0.26 ± 0.05 V from that of the stack with no layer, for an unknown cause. So the zero of these shifts is unsure by about that much, and those from the blank were mostly more negative than the measured ones. This layer's mean shift is negative from the blank and positive from the stack with no layer, so the calculation doesn't show which way it moves a threshold.", "threshold_shift_of_all_cells_V": {"mean": -0.268, "standard_error": 0.062, "cells": 126, "mean_from_the_stack_with_no_layer": 0.007}, "r2SCAN": {"vacuum_step_hafnia_less_silica_eV": -0.743, "slab_gap_eV": 2.863, "highest_filled_state_shares": {"Si": 0.0, "O": 0.94, "Hf": 0.05, "Y": 0.0, "Nb": 0.0}, "lowest_empty_state_shares": {"Si": 0.03, "O": 0.3, "Hf": 0.01, "Y": 0.0, "Nb": 0.66}, "threshold_shift_V": -1.279, "largest_force_left_eV_per_angstrom": 0.116, "dopants": {"Nb": {"effective_coordination_number": 4.79, "oxygen_bond_angstrom": 1.939, "share_of_its_oxygens_on_Si": 0.24, "share_of_its_oxygens_on_Hf": 0.72}, "Y": {"effective_coordination_number": 4.58, "oxygen_bond_angstrom": 2.252, "share_of_its_oxygens_on_Si": 0.67, "share_of_its_oxygens_on_Hf": 0.11}}, "Si_O_Si_bridges": 41, "oxygens_on_one_Si": 14, "O_O_bonds": 0}, "structure_from_the_learned_potentials": {"cell_angstrom": [10.5, 10.5, 30.0], "elements": "Si O Si O Si O Si Si O O O Si O Si O O O Si O O O O Si O Si O O O O Si O O O O O O Si Si Si Si Si O O O O O Si O O O O O O O O O Si O O O Si Si O O O Si O Si O O Si Si O O Hf Hf O O Hf O Hf O O O O Hf Hf O Hf O Hf O O Hf O O O O O Hf O Hf O O O O Hf O O O O Hf O O Hf O O Hf Hf O O Hf O Hf Hf O Hf O O O Hf O O O Hf O O O O O O Hf Hf O O O O O Y O Nb O O O O O O Nb Nb O O O Nb O Nb Nb O Y O O", "tags": "01010000111111011111110110011001001011101000011110000010000101001101001012122112212112211222111221112121111122121111221112221212122122122212122211111111111111111111111111", "positions_angstrom": [[3.743, 9.258, 7.421], [4.855, 4.055, 10.966], [0.996, 9.025, 6.58], [3.629, 1.674, 10.89], [5.669, 6.847, 7.588], [3.729, 0.395, 7.635], [1.188, 6.043, 6.26], [9.689, 3.949, 6.029], [8.433, 6.378, 13.839], [1.777, 8.056, 12.647], [8.586, 1.719, 13.242], [8.688, 1.43, 9.492], [1.61, 7.143, 10.176], [1.52, 4.096, 10.874], [6.398, 7.084, 9.013], [9.028, 4.249, 12.448], [0.287, 0.774, 14.49], [0.886, 1.931, 15.531], [0.186, 4.497, 10.07], [9.0, 0.296, 10.552], [5.035, 5.134, 13.495], [1.506, 2.818, 11.89], [3.985, 4.706, 6.382], [5.962, 8.388, 17.02], [2.821, 1.884, 12.296], [5.349, 4.508, 5.456], [6.988, 3.467, 7.29], [8.458, 2.652, 10.558], [2.367, 0.465, 12.92], [10.188, 5.199, 8.695], [9.614, 4.097, 7.656], [9.787, 9.396, 12.519], [8.946, 6.193, 8.979], [3.477, 3.138, 6.62], [1.957, 5.343, 11.902], [4.702, 2.614, 8.702], [5.182, 3.845, 12.554], [8.814, 5.845, 12.364], [4.003, 3.034, 10.054], [4.295, 1.884, 7.318], [8.193, 2.873, 12.184], [2.595, 9.152, 6.272], [4.532, 5.652, 7.632], [8.241, 4.316, 5.324], [0.747, 9.041, 8.191], [2.614, 3.814, 9.724], [1.23, 6.831, 11.74], [8.604, 8.375, 10.198], [10.125, 6.649, 11.799], [8.18, 1.117, 6.286], [0.695, 7.567, 5.913], [9.844, 1.242, 8.295], [0.072, 10.287, 6.092], [0.232, 5.026, 5.443], [0.786, 9.47, 10.538], [2.716, 5.594, 5.857], [6.854, 4.629, 6.138], [5.634, 1.477, 6.505], [7.288, 1.22, 8.696], [6.622, 3.145, 12.543], [9.772, 1.103, 6.644], [5.612, 9.437, 15.761], [5.046, 8.304, 7.085], [3.22, 8.6, 8.814], [7.625, 6.212, 11.276], [7.83, 6.972, 9.844], [6.85, 6.189, 6.648], [1.673, 8.577, 9.433], [0.929, 5.877, 7.872], [10.278, 2.436, 5.845], [9.658, 9.402, 10.868], [7.044, 1.832, 7.2], [1.267, 10.47, 19.083], [3.051, 3.072, 22.664], [2.744, 10.169, 17.429], [1.802, 6.564, 24.25], [5.905, 4.818, 24.674], [6.792, 5.327, 16.47], [7.847, 10.373, 20.581], [0.656, 4.814, 24.676], [1.803, 3.066, 24.25], [9.361, 1.301, 21.083], [8.3, 3.065, 22.664], [9.362, 0.002, 16.714], [1.513, 1.166, 16.85], [9.714, 8.314, 23.146], [7.052, 3.066, 24.25], [3.426, 6.204, 15.679], [8.525, 3.109, 20.472], [0.658, 8.314, 24.67], [4.465, 8.318, 23.146], [5.58, 10.068, 22.86], [9.499, 4.927, 20.902], [2.416, 6.524, 17.291], [8.975, 7.628, 18.685], [0.658, 1.316, 24.673], [8.299, 6.569, 22.663], [1.681, 1.309, 21.128], [8.831, 4.53, 18.43], [8.037, 9.06, 17.432], [3.099, 4.819, 24.622], [5.501, 8.253, 19.337], [0.328, 6.562, 22.86], [7.448, 2.705, 15.832], [1.099, 6.717, 19.317], [4.288, 8.182, 21.026], [0.225, 8.574, 19.42], [3.758, 6.906, 18.804], [0.33, 3.066, 22.86], [3.049, 10.065, 22.662], [3.434, 2.836, 19.223], [9.715, 4.814, 23.147], [6.929, 4.31, 20.616], [4.139, 4.609, 21.016], [8.502, 1.198, 15.197], [6.864, 1.658, 20.6], [8.35, 1.32, 24.622], [1.801, 10.064, 24.247], [2.817, 6.621, 20.561], [9.305, 10.111, 19.067], [4.213, 10.19, 16.11], [9.715, 1.317, 23.146], [5.907, 1.316, 24.675], [7.051, 6.567, 24.249], [5.414, 3.068, 20.204], [3.1, 8.316, 24.62], [8.059, 6.727, 20.436], [3.099, 1.318, 24.615], [4.204, 1.356, 21.082], [8.346, 4.817, 24.618], [4.465, 4.817, 23.147], [6.997, 8.449, 20.888], [8.35, 8.317, 24.622], [8.299, 10.068, 22.664], [0.303, 4.847, 18.907], [5.579, 3.067, 22.861], [3.05, 6.567, 22.663], [5.908, 8.319, 24.673], [1.634, 4.759, 20.624], [0.326, 10.065, 22.86], [1.773, 8.505, 17.42], [4.467, 1.316, 23.144], [7.053, 10.066, 24.251], [5.578, 6.568, 22.859], [0.476, 2.785, 19.249], [9.998, 2.393, 16.298], [5.943, 3.253, 18.288], [1.803, 3.01, 14.868], [6.298, 6.626, 14.827], [0.549, 8.66, 14.896], [7.375, 3.865, 17.315], [6.984, 10.389, 15.751], [8.375, 7.803, 15.865], [5.557, 8.555, 14.433], [3.856, 10.0, 19.091], [0.663, 5.926, 14.178], [8.571, 2.053, 18.542], [0.925, 9.688, 13.39], [2.745, 10.333, 20.655], [9.612, 8.234, 21.045], [1.835, 4.693, 17.716], [6.522, 6.612, 19.229], [2.432, 3.043, 20.674], [6.764, 9.85, 18.871], [10.182, 1.242, 18.203], [10.052, 7.011, 15.216], [1.851, 8.597, 20.762], [2.643, 4.864, 14.217], [3.883, 2.893, 13.107], [0.184, 6.41, 16.798]]}, "structure_after_r2SCAN": {"cell_angstrom": [10.5, 10.5, 30.0], "elements": "Si O Si O Si O Si Si O O O Si O Si O O O Si O O O O Si O Si O O O O Si O O O O O O Si Si Si Si Si O O O O O Si O O O O O O O O O Si O O O Si Si O O O Si O Si O O Si Si O O Hf Hf O O Hf O Hf O O O O Hf Hf O Hf O Hf O O Hf O O O O O Hf O Hf O O O O Hf O O O O Hf O O Hf O O Hf Hf O O Hf O Hf Hf O Hf O O O Hf O O O Hf O O O O O O Hf Hf O O O O O Y O Nb O O O O O O Nb Nb O O O Nb O Nb Nb O Y O O", "tags": "01010000111111011111110110011001001011101000011110000010000101001101001012122112212112211222111221112121111122121111221112221212122122122212122211111111111111111111111111", "positions_angstrom": [[3.743, 9.258, 7.421], [4.859, 4.04, 10.934], [0.996, 9.025, 6.58], [3.626, 1.652, 10.862], [5.669, 6.847, 7.588], [3.729, 0.395, 7.635], [1.188, 6.043, 6.26], [9.689, 3.949, 6.029], [8.475, 6.33, 13.874], [1.824, 8.038, 12.603], [8.632, 1.69, 13.138], [8.691, 1.425, 9.485], [1.582, 7.132, 10.171], [1.523, 4.068, 10.853], [6.398, 7.084, 9.013], [9.04, 4.239, 12.427], [0.312, 0.784, 14.403], [0.941, 1.942, 15.413], [0.187, 4.486, 10.061], [9.007, 0.292, 10.542], [5.032, 5.1, 13.437], [1.51, 2.775, 11.845], [3.985, 4.706, 6.382], [6.038, 8.408, 16.92], [2.83, 1.857, 12.278], [5.349, 4.508, 5.456], [6.988, 3.467, 7.29], [8.476, 2.669, 10.513], [2.408, 0.435, 12.905], [10.188, 5.199, 8.695], [9.614, 4.097, 7.656], [9.79, 9.36, 12.512], [8.946, 6.193, 8.979], [3.477, 3.138, 6.62], [1.989, 5.306, 11.867], [4.702, 2.614, 8.702], [5.198, 3.805, 12.51], [8.82, 5.834, 12.38], [3.99, 3.018, 10.045], [4.295, 1.884, 7.318], [8.212, 2.87, 12.136], [2.595, 9.152, 6.272], [4.532, 5.652, 7.632], [8.241, 4.316, 5.324], [0.747, 9.041, 8.191], [2.608, 3.795, 9.694], [1.248, 6.789, 11.751], [8.612, 8.37, 10.192], [10.142, 6.617, 11.813], [8.18, 1.117, 6.286], [0.695, 7.567, 5.913], [9.844, 1.242, 8.295], [0.072, 10.287, 6.092], [0.232, 5.026, 5.443], [0.795, 9.478, 10.537], [2.716, 5.594, 5.857], [6.854, 4.629, 6.138], [5.634, 1.477, 6.505], [7.288, 1.22, 8.696], [6.64, 3.119, 12.499], [9.772, 1.103, 6.644], [5.71, 9.478, 15.67], [5.046, 8.304, 7.085], [3.22, 8.6, 8.814], [7.634, 6.218, 11.29], [7.832, 6.97, 9.853], [6.85, 6.189, 6.648], [1.67, 8.566, 9.438], [0.929, 5.877, 7.872], [10.278, 2.436, 5.845], [9.66, 9.399, 10.869], [7.044, 1.832, 7.2], [1.385, 10.527, 18.96], [3.213, 3.082, 22.537], [2.871, 10.255, 17.321], [1.964, 6.574, 24.124], [6.068, 4.829, 24.548], [6.917, 5.33, 16.399], [7.997, 10.384, 20.479], [0.818, 4.825, 24.55], [1.965, 3.076, 24.124], [9.541, 1.313, 20.93], [8.463, 3.076, 22.538], [9.471, 0.051, 16.618], [1.598, 1.206, 16.726], [9.876, 8.324, 23.02], [7.215, 3.077, 24.124], [3.746, 6.251, 15.607], [8.71, 3.139, 20.346], [0.82, 8.325, 24.544], [4.627, 8.328, 23.019], [5.742, 10.078, 22.734], [9.652, 4.965, 20.758], [2.623, 6.607, 17.176], [9.094, 7.676, 18.59], [0.82, 1.327, 24.547], [8.462, 6.58, 22.537], [1.839, 1.409, 20.992], [8.953, 4.555, 18.287], [8.157, 9.132, 17.341], [3.261, 4.83, 24.496], [5.64, 8.27, 19.24], [0.49, 6.573, 22.734], [7.555, 2.726, 15.705], [1.242, 6.808, 19.103], [4.417, 8.191, 20.911], [0.341, 8.635, 19.315], [3.888, 6.937, 18.709], [0.492, 3.077, 22.734], [3.211, 10.076, 22.536], [3.535, 2.788, 19.074], [9.877, 4.825, 23.021], [7.08, 4.279, 20.411], [4.3, 4.49, 20.887], [8.586, 1.203, 15.094], [7.027, 1.648, 20.512], [8.512, 1.33, 24.495], [1.963, 10.075, 24.121], [2.883, 6.767, 20.454], [9.426, 10.149, 18.952], [4.344, 10.282, 16.023], [9.877, 1.327, 23.02], [6.069, 1.327, 24.549], [7.213, 6.578, 24.123], [5.584, 3.012, 20.045], [3.262, 8.327, 24.494], [8.199, 6.748, 20.298], [3.261, 1.328, 24.489], [4.371, 1.321, 20.948], [8.509, 4.828, 24.492], [4.627, 4.828, 23.02], [7.134, 8.457, 20.772], [8.512, 8.327, 24.496], [8.461, 10.078, 22.538], [0.426, 4.936, 18.662], [5.741, 3.077, 22.735], [3.212, 6.577, 22.537], [6.07, 8.33, 24.547], [1.796, 4.861, 20.404], [0.488, 10.076, 22.734], [1.976, 8.561, 17.21], [4.629, 1.327, 23.018], [7.215, 10.077, 24.125], [5.741, 6.579, 22.733], [0.549, 2.873, 19.06], [10.084, 2.444, 16.194], [6.014, 3.203, 18.114], [1.858, 2.993, 14.71], [6.049, 6.591, 14.872], [0.589, 8.653, 14.844], [7.483, 3.846, 17.215], [7.082, 10.409, 15.668], [8.512, 7.901, 15.807], [5.612, 8.588, 14.351], [3.961, 10.016, 18.984], [0.846, 5.994, 14.15], [8.648, 2.081, 18.411], [0.956, 9.649, 13.344], [2.884, 10.432, 20.547], [9.76, 8.269, 20.929], [1.986, 4.771, 17.466], [6.643, 6.622, 19.12], [2.62, 3.167, 20.544], [6.876, 9.884, 18.78], [10.296, 1.304, 18.095], [10.07, 6.979, 15.17], [1.96, 8.653, 20.649], [2.739, 4.865, 14.218], [3.918, 2.853, 13.069], [0.178, 6.357, 16.751]]}, "run_times": ["melt and quench of 2 cells with the learned potential PET-MAD, 64 runs (170 atoms): 3,307 to 7,091 s each on 4 vCPUs (AMD EPYC, Intel Xeon).", "r²SCAN relaxation, 127 runs (170 atoms): 112 to 1,051 s each on 16 vCPUs (AMD EPYC, Intel Xeon).", "HSE06 single point, 4 runs (170 atoms): 429 to 949 s each on 16 vCPUs (AMD EPYC, Intel Xeon)."]}